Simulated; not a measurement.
{"formula": "Nb6RhPd", "space_group": "Pm-3", "property": "orbital make-up of the electronic states", "method": {"name": "r²SCAN, with Löwdin's projections of the states", "program": "our DFT code", "known_error": "In our tests on 61 crystals, our DFT code and VASP agreed within 0.05 eV on a centre and 1 point on a share nine times in ten, but another choice of orbitals often changes a share by 10 to 60% of itself, and typically moves a centre by 0.1 eV, or by 0.3 for an early metal's d and 0.7 for a metal's p."}, "notes": ["Our DFT code projects the states on free atoms' orbitals, made orthogonal by Löwdin's method, and our own script averages over energy, so counts and shares are approximate.", "A shell's centre is the mean energy of the middle 80% of its filled states, over all its element's atoms, and its marks are the means around their 10% and 90% points. Its count includes its share of the bonds, so a formally empty shell has one too.", "Energies are from the Fermi level, and states are counted down to −12 eV, or −17 for Nb 4d. A shell may have gaps between its marks, so its centre is a mean and needn't be a level. Weight in a distant band can pull a mark far out, and the centre too.", "Densities of states are of both spins, and are converged to about 5%, except beside narrow peaks and in dips. Those at the Fermi level are averaged over about 0.1 eV, so beside a steep edge they take in its tail.", "The rest of the states lies in shells that aren't named, such as most elements' outer s, or in no orbital, as between the atoms. Most metals' empty p shells aren't projected on, so their neighbours' counts and shares take in part of that weight."], "values": {"filled_shells": {"Nb 4d": {"electrons_per_atom": 4.2, "centre_eV": -2.21, "lower_mark_eV": -4.4, "upper_mark_eV": -0.6}, "Rh 4d": {"electrons_per_atom": 8.1, "centre_eV": -3.24, "lower_mark_eV": -4.3, "upper_mark_eV": -1.4}, "Pd 4d": {"electrons_per_atom": 9.0, "centre_eV": -4.05, "lower_mark_eV": -4.8, "upper_mark_eV": -2.1}}, "states_at_the_fermi_level_per_eV_per_atom": 0.82, "mean_states_per_eV_per_atom_in_ranges_from_the_fermi_level": {"−1.5 to 0 eV": 0.97, "−0.3 to 0 eV": 0.69, "0 to 0.3 eV": 1.1, "0 to 1.5 eV": 0.91}, "shares_at_the_fermi_level_percent": {"Nb 4d": 78, "Pd 4d": 9, "Rh 4d": 7, "the rest": 6}, "states_at_the_fermi_level_per_eV_per_atom_of_its_element": {"Nb 4d": 0.85, "Rh 4d": 0.43, "Pd 4d": 0.6}}, "structure": {"cell": {"a": 5.16}, "sites": [["Nb", "6f", 0.2482, 0, 0.5], ["Rh", "1a", 0, 0, 0], ["Pd", "1b", 0.5, 0.5, 0.5]], "relaxed_in": "r²SCAN", "starting_structure": "a calculated one from the Materials Project"}, "ground_state": {"method": "r²SCAN", "program": "our DFT code", "energy_above_hull_meV_per_atom": 14, "magnetic_order": "none"}, "notes_on_the_results": {"notes": ["Within 1.5 eV of the Fermi level the density of states, per eV and atom and averaged over about 0.1 eV, is highest (1.50) at +0.30 eV. It stays above half of that from −0.08 to +0.97 eV. Within 1.5 eV of the Fermi level it is lowest (0.46) at +1.35 eV."]}, "run_times": {"this_property": ["Our DFT code, r²SCAN single point with density of states (8 atoms, 7×7×7 k-mesh, 13×13×13 k-mesh for the density of states): 28 s on 4 vCPUs (AMD EPYC)."]}}